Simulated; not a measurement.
{"formula": "Ag7AsS6", "space_group": "P2_13", "property": "the gap, split-off energies, and Rashba and valley splittings of an insulator", "method": {"name": "a study of the band edges with spin–orbit coupling, starting from the crystal as relaxed in r²SCAN", "program": "dft", "settings": {"functional": "r2SCAN"}, "run_in": "r²SCAN with spin–orbit coupling", "as_run": ["The DFT code calculated the crystal again in r²SCAN with spin–orbit coupling, self-consistently and with no atom moved."], "in_general": "The DFT code finds the band edges self-consistently with spin–orbit coupling, on the ground state's structure. A Rashba or other linear coefficient is half the slope at which the spins' branches part, from where time reversal joins them. In r²SCAN, split-off energies lie typically 5% under the measurements in Carrier and Wei (arXiv:cond-mat/0403409). One giant Rashba splitting matches Sakano's photoemission (arXiv:1205.3005). The gaps are too narrow. The DFT code gives the levels and spins. Our own scripts take their differences and slopes, and take the crystal field out of a split-off energy by Hopfield's model."}, "notes": ["The DFT code calculated the crystal again in r²SCAN with spin–orbit coupling, self-consistently and with no atom moved."], "caution": "Some of these results are doubtful; see the notes after them.", "structure": {"cell": {"a": 10.51}, "sites": [["Ag", "4a", 0.349, 0.349, 0.349], ["Ag", "12b", 0.0126, 0.2792, 0.0097], ["Ag", "12b", 0.0742, 0.8998, 0.7353], ["As", "4a", 0.7482, 0.7482, 0.7482], ["S", "4a", 0.217, 0.217, 0.217], ["S", "4a", 0.4819, 0.4819, 0.4819], ["S", "4a", 0.8691, 0.8691, 0.8691], ["S", "12b", 0.1294, 0.1219, 0.8631]], "relaxed_in": "r²SCAN", "starting_structure": "a measured one from the Crystallography Open Database"}, "values": {"band_gap_with_spin–orbit_coupling_in_r²SCAN_in_eV": 0.77, "split-off_energy_of_the_valence_edge_in_r²SCAN_in_eV": null, "spin_splitting_at_the_valence_edge_in_r²SCAN_in_meV": 0, "linear_coefficient_of_the_valence_edge's_spin_splitting_in_r²SCAN_in_eV_Å": 0.05, "share_of_Rashba's_pattern_in_the_valence_edge's_spins_in_r²SCAN_in_%": 0, "share_of_the_valence_edge's_spins_on_one_axis_in_r²SCAN_in_%": null, "overall_share_of_the_valence_edge's_spins_on_one_axis_in_r²SCAN_in_%": null, "split-off_energy_of_the_conduction_edge_in_r²SCAN_in_eV": null, "spin_splitting_at_the_conduction_edge_in_r²SCAN_in_meV": 0, "linear_coefficient_of_the_conduction_edge's_spin_splitting_in_r²SCAN_in_eV_Å": 0.01, "share_of_Rashba's_pattern_in_the_conduction_edge's_spins_in_r²SCAN_in_%": 0, "share_of_the_conduction_edge's_spins_on_one_axis_in_r²SCAN_in_%": null, "overall_share_of_the_conduction_edge's_spins_on_one_axis_in_r²SCAN_in_%": null, "valley_splitting_of_the_valence_edge_in_r²SCAN_in_meV": 0}, "notes_on_the_results": {"notes": ["Band gap with the coupling: 0.77 eV, direct, at Γ, against 0.83 eV without it.", "Without the coupling, the valence edge at Γ is a threefold level. With it, the second pair of levels there lies 79 meV lower than the first, and the third 79 meV lower. The closest fit to one threefold level has a split-off energy of 79 meV, with the reverse of the coupling's sign in p orbitals. That doesn't count as a value, since without the coupling another level lies only 236 meV beyond it, and may be among those pairs.", "Without the coupling, the conduction edge isn't a threefold level that lies clear of the other bands, so it gets no split-off energy.", "Spins at the valence edge: the band's two branches lie within 1 meV of each other. Near Γ they have no splitting that is linear in k, or one with a coefficient under 0.05 eV Å. The fit gives about 0.048, which is too small for this tool to resolve.", "Spins at the conduction edge: the band's two branches lie within 1 meV of each other. Near Γ they have no splitting that is linear in k, or one with a coefficient under 0.05 eV Å. The fit gives about 0.005, which is too small for this tool to resolve."]}, "run_times": {"this_calculation": ["r²SCAN+SOC single point with band energies (56 atoms, 3×3×3 k-mesh, with a search for the band edges over many further k-points): 6.7 min on 16 vCPUs (AMD EPYC)."]}}